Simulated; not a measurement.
{"formula": "Zr4PdZn", "space_group": "I422", "property": "optical response and colour of a metal", "method": {"name": "r²SCAN", "program": "dft", "known_error": "In our tests on 21 metals, its reflectance near 633 nm missed the measured one by 4 percentage points in the median, but by 19 to 28 in copper, TiN and AuAl₂, and in an earlier test by 38 in VN."}, "notes": ["The spectrum is that of independent particles, without local fields or spin–orbit coupling. The free electrons' damping isn't calculated, but taken as 0.1 eV. The transitions between bands are smeared by 0.1 eV, and their lifetimes, which would smooth peaks and dips, are left out.", "A reflectance is a flat surface's at normal incidence, and the colour is that of its mirror reflection in daylight. They and ε are means over polarisations. The film is free-standing and has that mean ε, and the sunlight is AM1.5G. The sphere is far smaller than the wavelength, and a value for a range is a mean over photon energy. The dip is the lowest clear local minimum from 390 to 750 nm, and its place is only rough.", "The lowest plasmon is taken as the first energy at which ε₁ rises through zero with an ε₂ under 2, or under 5 if that zero is sharp. The strongest peak of energy loss can lie far higher. Over 8 eV ε₁ often grazes zero, so the plasmon can be many eV wide, and another zero could have counted. Its energy hasn't been tested against measurement."], "values": {"unscreened_plasma_energy_of_free_electrons_eV": 3.13, "least_unscreened_plasma_energy_over_polarisations_eV": 2.83, "polarisation_of_plasmon_and_onset": "along c", "lowest_plasmon_eV": 15.74, "interband_onset_eV": null, "reflectance_percent": {"450 nm": 52, "550 nm": 58, "633 nm": 62, "650 nm": 63}, "permittivity_at_633_nm": {"ε1": -7.9, "ε2": 18}, "dip_in_reflectance": {"wavelength_nm": 460, "reflectance_percent": 52}, "interband_ε2": {"0.5 eV": 130, "0.75 eV": 76, "1 eV": 52, "1.25 eV": 40, "1.5 eV": 30, "2 eV": 18, "3 eV": 13, "5 eV": 7.9}, "plasmonic_quality_−ε1/ε2_at_633_nm": 0.43, "colour_CIELAB": {"L*": 81, "a*": 1, "b*": 4, "C*": 5}, "sunlight_absorbed_by_an_opaque_piece_percent": 35, "daylight_through_a_10_nm_film_percent": 26, "width_of_hyperbolic_range_eV": 0.0, "absorption_of_a_small_sphere_in_water_um2_per_um3": {"400 to 700 nm": 17, "700 to 1350 nm": 4.0}, "mean_interband_ε2_from_800_to_2500_nm": 59}, "structure": {"cell": {"a": 6.762, "c": 5.266}, "sites": [["Zr", "8j", 0.1561, 0.6561, 0.25], ["Pd", "2a", 0, 0, 0], ["Zn", "2b", 0, 0, 0.5]], "relaxed_in": "r²SCAN", "starting_structure": "a calculated one, made by putting other elements into a structure from the Materials Project or the Crystallography Open Database and relaxing it with the learned potential PET-OMat"}, "ground_state": {"method": "r²SCAN", "program": "dft", "energy_above_hull_meV_per_atom": 25, "magnetic_order": "none"}, "notes_on_the_results": {"notes": ["The free electrons' plasma energy is 3.13 eV (2.8 across c and 3.7 along c). The plasmon is given for light polarised along c, where the crystal conducts best. With the transitions between bands, the lowest plasmon lies at 15.74 eV, where that polarisation's ε₁ rises through zero and ε₂, with the free electrons' part, is 0.56.", "For light polarised along c, the ε₂ of the transitions between bands is already over 1 at 0.3 eV, the lowest energy that is looked at, so no onset is given. A clear window, in which it stays under 1 just above the plasmon, is looked for only where the plasmon lies under 5 eV.", "At 633 nm, depending on the polarisation, it reflects 59% across c and 68% along c, a contrast of 9 points.", "The absorption of a small sphere of it in water has no strong, clear peak between 0.5 and 5 eV, but rises to 71 μm² per μm³ by 5 eV. The sphere's plasmon needs ε₁ near −3.5 and a small ε₂.", "From 6.74 eV to 7.77 eV, ε₁ is negative for one polarisation and positive for another, and that is the widest of several such stretches. But to count as hyperbolic it has to be larger in size than ε₂ in both, and no such range is 0.05 eV wide. Within that stretch it comes nearest at 7.48 eV, where ε is 0.87 + 5.0i across c and −0.50 + 2.8i along c.", "The remaining notes are on the crystal's structure and ground state.", "The crystal lies 25 meV per atom above another structure of this formula, one built by analogy with a form of Ti₄PdZn, in space group P4/mmm."]}, "run_times": {"this_property": ["r²SCAN single point with independent-particle optics (6 atoms, 8×8×8 k-mesh, 101 bands, k·p interpolation between the k-points): 55 s on 4 vCPUs (AMD EPYC)."]}}